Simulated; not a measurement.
{"formula": "CaLaPt2In4", "space_group": "Amm2", "property": "relaxed structure and formation energy", "method": {"name": "r²SCAN", "program": "dft", "known_error": "On alloys and other crystals with few anions or none in our tests, it missed measured formation enthalpies by 0.05 eV per atom and volumes by 1.5% on average. Its competing phases and elements may have used any of our builds. Put on one zero, their energies agreed within 0.13 meV per atom in nine of ten, but about one magnetic run in fifty ended in another state."}, "notes": ["A learned potential took the relaxation's first steps, and DFT finished it. No distortion of lower symmetry was looked for, except any that an order of spins or orbitals brings, so the crystal may be unstable against one.", "The values with spin–orbit coupling rest on a further run, with no atom moved. All the others leave it out.", "The hull is built from a list of measured and predicted phases of these elements, in the same method. Most of those were relaxed by a learned potential and then loosely by DFT, which in a few left the potential's cell as it was.", "In our tests the cohesive energies of 22 transition metals missed by 0.4 eV per atom on average, and a compound carries its elements' errors in proportion.", "The states at the Fermi level are averaged over about 0.1 eV.", "A label such as Pt1 counts that element's sites, in the structure's order.", "Our list of phases has no other structure of this formula, so none was compared."], "structure": {"cell": {"a": 7.786, "b": 4.512, "c": 10.598}, "sites": [["Ca", "2a", 0, 0, 0], ["La", "2b", 0.5, 0, 0.1391], ["Pt", "2a", 0, 0, 0.2829], ["Pt", "2b", 0.5, 0, 0.8559], ["In", "4c", 0.1938, 0, 0.7143], ["In", "4c", 0.296, 0, 0.4268]], "relaxed_in": "r²SCAN", "before_relaxation": {"source": "a calculated one from the Open Quantum Materials Database", "space_group": "Amm2", "cell": {"a": 7.937, "b": 4.503, "c": 10.493}, "sites": [["Ca", "2a", 0, 0, 0], ["La", "2b", 0.5, 0, 0.1375], ["Pt", "2a", 0, 0, 0.2846], ["Pt", "2b", 0.5, 0, 0.8518], ["In", "4c", 0.1937, 0, 0.7122], ["In", "4c", 0.2961, 0, 0.4273]]}}, "values": {"formation_energy_eV_per_atom": -0.861, "energy_above_hull_meV_per_atom": 1, "cohesive_energy_eV_per_atom": 4.23, "band_gap_eV": 0.0, "states_at_fermi_level_per_eV_per_atom": 0.49, "unenhanced_sommerfeld_coefficient_mJ_per_K2_per_mol_of_atoms": 1.16, "density_g_per_cm3": 9.17, "volume_Å3_per_atom": 23.27, "magnetic_order": "none", "formation_energy_with_spin_orbit_eV_per_atom": -0.852, "band_gap_with_spin_orbit_eV": 0.0, "states_at_fermi_level_with_spin_orbit_per_eV_per_atom": 0.49, "dimensions_of_bonding": 3, "is_polar": true, "nearest_neighbours_Å": {"Pt–In": 2.76, "Ca–Pt": 3.0, "La–Pt": 3.0}, "neighbours": {"Ca": "3 Pt (1 at 3.00 and 2 at 3.22 Å) and 10 In (4 at 3.32, 2 at 3.38 and 4 at 3.54 Å)", "La": "3 Pt (1 at 3.00 and 2 at 3.22 Å) and 10 In (4 at 3.38, 2 at 3.44 and 4 at 3.56 Å)", "Pt1": "6 In (2 at 2.76 and 4 at 2.81 Å) and 3 Ca (1 at 3.00 and 2 at 3.22 Å)", "Pt2": "6 In (2 at 2.82 and 4 at 2.86 Å) and 3 La (1 at 3.00 and 2 at 3.22 Å)", "In1": "3 Pt (2 at 2.81 and 1 at 2.82 Å), 4 In (1 at 3.02, 1 at 3.15 and 2 at 3.29 Å), 2 La at 3.38 Å and 3 Ca (1 at 3.38 and 2 at 3.54 Å)", "In2": "3 Pt (1 at 2.76 and 2 at 2.86 Å), 4 In (1 at 3.15, 1 at 3.18 and 2 at 3.29 Å), 2 Ca at 3.32 Å and 3 La (1 at 3.44 and 2 at 3.56 Å)"}, "lowest_mixture_of_other_formulas": [{"formula": "CaPtIn2", "space_group": "Cmcm", "share_of_atoms": 0.5, "formation_energy_eV_per_atom": -0.824, "structure_is_from": "the Materials Project"}, {"formula": "LaPtIn4", "space_group": "Cmcm", "share_of_atoms": 0.25, "formation_energy_eV_per_atom": -0.697, "structure_is_by_analogy": true}, {"formula": "LaPtIn", "space_group": "P-62m", "share_of_atoms": 0.25, "formation_energy_eV_per_atom": -1.104, "structure_is_from": "the Materials Project"}], "energy_above_that_mixture_meV_per_atom": 1}, "notes_on_the_results": {"notes": ["The formation energy is relative to fcc Ca, double hcp La, fcc Pt and tetragonal In.", "The relaxed crystal is itself among the listed phases, one from OQMD.", "No lower state came from starting with parallel spins."]}, "run_times": {"relaxation_and_ground_state": ["The learned potential PET-MAD, first guess at the structure, which DFT may not use (8 atoms): 14 s on 4 vCPUs (AMD EPYC).", "r²SCAN single point, 5 runs (8 atoms): from 13 s (192 k-points, light settings) to 33 s (540 k-points) on 4 vCPUs (AMD EPYC), summing to 2.0 min.", "r²SCAN relaxation, 2 runs (8 atoms): 19 s (240 k-points, 6 steps) and 25 s (540 k-points, 5 steps) on 16 vCPUs (AMD EPYC).", "r²SCAN single point with band energies (8 atoms, 240 k-points, bands at 244 k-points): 20 s on 16 vCPUs (AMD EPYC).", "r²SCAN single point with density of states (8 atoms, 108 k-points, 864-point k-mesh for the density of states): 33 s on 4 vCPUs (AMD EPYC).", "r²SCAN+SOC single point with density of states (8 atoms, 108 k-points, 864-point k-mesh for the density of states): 39 s on 16 vCPUs (AMD EPYC).", "Together these used 39 vCPU-minutes."]}}